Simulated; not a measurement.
{"material": "amorphous Si₆₂Y₃₈ oxide", "nominal_atomic_percent": {"O": 64.41, "Si": 22.06, "Y": 13.52}, "how_its_cells_were_made": "The learned potential PET-MAD-S 1.6 cooled 6 melts of about 103 atoms (starting temperature 3700 to 4300 K) at 80 to 94 K/ps, with its pressure corrected to DFT's, to 45% of their starting temperature, and then to 300 K in a few ps. VASP, in r²SCAN+rVV10 without spin, then relaxed each glass's atoms and volume at 0 K. Springs kept the hot anions from pairing. So fast a quench leaves more disorder than a real glass has, and the composition may really crystallise or unmix.", "cell": "Number 3 of 6. One cell's values scatter about the glass's.", "atoms_in_the_cell": {"O": 67, "Si": 23, "Y": 14}, "structure": {"method": "A learned potential's quench, last relaxed in r²SCAN+rVV10 by our DFT code.", "cubic_cell_side_angstrom": 11.268, "positions_angstrom": {"O": [[2.45, 9.14, 5.5], [6.01, 9.13, 5.23], [1.75, 6.58, 5.2], [8.61, 7.31, 8.87], [4.42, 8.34, 11.25], [2.9, 2.42, 6.3], [7.4, 4.91, 8.71], [2.43, 9.21, 9.86], [5.14, 3.85, 7.53], [0.63, 2.25, 7.27], [9.62, 2.08, 0.99], [10.89, 6.27, 9.56], [7.26, 4.92, 1.71], [0.4, 3.12, 1.91], [0.83, 5.28, 3.15], [7.91, 11.06, 1.68], [0.54, 8.11, 6.99], [4.98, 10.54, 2.04], [2.56, 1.21, 1.19], [2.56, 7.1, 1.42], [10.42, 6.44, 4.82], [0.78, 7.91, 3.15], [1.05, 0.53, 5.45], [8.29, 0.72, 10.44], [7.11, 7.65, 1.97], [8.63, 8.23, 4.19], [9.8, 3.83, 7.13], [4.73, 0.77, 7.22], [3.06, 7.11, 7.27], [3.68, 3.47, 0.23], [7.92, 5.61, 4.11], [7.04, 6.38, 10.87], [2.86, 3.79, 9.02], [10.16, 10.51, 0.27], [6.05, 7.15, 8.51], [1.44, 4.82, 11.04], [7.13, 3.06, 3.71], [10.78, 9.67, 4.84], [4.3, 4.48, 5.02], [5.6, 0.61, 4.35], [11.03, 0.44, 2.82], [9.0, 9.61, 6.57], [1.94, 10.91, 7.84], [8.98, 1.43, 7.91], [3.24, 0.09, 3.8], [6.79, 2.38, 9.07], [4.98, 9.56, 7.86], [9.39, 3.9, 2.81], [2.77, 3.48, 2.7], [8.03, 9.36, 10.8], [4.48, 0.22, 9.73], [4.74, 1.94, 2.28], [11.18, 9.82, 9.05], [11.11, 3.62, 9.41], [8.33, 10.7, 4.21], [1.63, 0.37, 10.24], [10.16, 4.7, 0.34], [7.39, 3.12, 6.66], [0.05, 7.69, 0.63], [8.39, 6.83, 6.34], [9.41, 1.85, 5.31], [6.93, 11.09, 8.4], [1.75, 9.65, 1.53], [3.64, 5.98, 10.47], [0.82, 4.95, 7.26], [5.04, 6.15, 1.4], [0.97, 3.09, 4.61]], "Si": [[8.79, 6.73, 4.8], [1.97, 7.81, 6.28], [0.03, 3.66, 7.8], [3.92, 6.93, 0.59], [11.22, 4.95, 10.4], [1.25, 8.08, 1.55], [6.66, 6.35, 1.19], [1.43, 10.33, 9.29], [1.26, 3.73, 3.15], [4.63, 0.5, 3.06], [6.62, 3.65, 8.06], [10.13, 3.52, 1.43], [5.3, 11.08, 8.4], [3.41, 2.53, 1.55], [9.19, 9.6, 4.95], [7.29, 6.44, 9.28], [0.6, 6.57, 4.06], [8.53, 10.73, 0.21], [8.93, 2.51, 6.64], [7.82, 4.35, 3.1], [2.91, 4.47, 10.47], [1.41, 2.04, 5.77], [7.8, 1.1, 9.0]], "Y": [[4.05, 7.91, 9.05], [1.22, 10.4, 3.67], [0.26, 0.84, 0.8], [7.06, 8.62, 7.08], [3.48, 10.47, 0.29], [9.97, 8.45, 10.43], [10.34, 6.5, 7.45], [6.84, 9.5, 2.98], [8.98, 1.24, 3.19], [4.32, 10.39, 5.65], [11.21, 10.41, 6.86], [2.97, 1.6, 8.47], [3.22, 4.81, 6.71], [5.47, 2.83, 5.23]]}}, "density": {"method": "The volume that VASP's r²SCAN+rVV10 gave after the learned potential's quench.", "known_error": "It was 4% from the measured density (root mean square) in 45 oxide glasses and dense films.", "g_per_cm3": 3.44}, "thermal_conductivity": {"method": "Calculated by the harmonic theory of Allen and Feldman, in r²SCAN+rVV10 without spin, by our plane-wave PAW DFT code. That relaxed the cell's atoms again at its volume, to 0.003 eV/Å, and found its force constants by perturbation theory, at 500 eV and Γ. They were interpolated to 4×4×4 wavevectors, with the long-ranged forces of the Born charges. A mode's diffusivity sums its couplings to the others by the heat flux, and we gave that sum's delta function a Gaussian's standard deviation of 1.3 meV, which is four spacings of the lower half of the modes. The modes have Bose–Einstein statistics, and the structure is frozen at every temperature. Anharmonicity, the long free paths of sound waves, any electrons' heat and a film's interfaces are left out.", "known_error": "It usually reads low, and it failed its check on films. For about 55 bulk oxide glasses at room temperature, it gave a median 0.8 of the measured value, and 0.65 to 1.1 for eight in ten. About a quarter of those were measured as diffusivities, which we multiplied by our own heat capacities. For 19 oxide and nitride films the median was 0.8 too, but that range was 0.5 to 1.6, and it predicted the changes between one laboratory's films no better than assuming none. In–Zn and In–Ga–Zn oxides read 0.45 to 0.75, and no oxide of Hf or Zr could be checked. Other temperatures are nearly unchecked, and the cold values can be much lower still, as Si₃N₄'s was at 100 K.", "at_300_k_w_per_m_k": 0.743, "along_x_y_and_z_at_300_k_w_per_m_k": [0.681, 0.703, 0.846], "by_temperature_w_per_m_k": {"100 K": 0.403, "150 K": 0.54, "200 K": 0.632, "250 K": 0.696, "300 K": 0.743, "400 K": 0.807, "500 K": 0.846, "600 K": 0.871}}, "dielectric_response": {"method": "Perturbation theory in r²SCAN+rVV10 by our DFT code, on a shifted 2×2×2 mesh, with the ions' part from the harmonic modes at Γ. One soft mode can dominate that part in a cell.", "known_error": "These weren't themselves checked against measurements. In 356 oxide cells both constants were a median 2% above those of a method in VASP, whose static constant erred by about 25% against measured oxides. That one was 1.6 to 1.8 times too high for five of nine films with much La or Zr, and only 0.4 to 0.6 of the four highest measured constants, those of Nb₂O₅, SrTa₂O₆, LaLuO₃ and a bismuth borate.", "electronic_dielectric_constant": 2.79, "static_dielectric_constant": 7.89, "mean_born_charges_e": {"O": -1.85, "Si": 3.2, "Y": 3.58}}, "run_times": ["r²SCAN+rVV10 relaxation, perturbation theory with a field and Allen–Feldman sums in our DFT code (104 atoms): 508 s on 16 vCPUs (AMD EPYC)."]}